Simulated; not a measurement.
{"property": "binding of a point defect to a dislocation", "host": "InP", "host_structure": "zinc-blende", "dislocation": "perfect 60° dislocation", "burgers_vector": "1/2⟨110⟩, 4.18 Å long", "line": "⟨110⟩", "glide_plane": "{111}", "core": "P core", "form": "glide set, with a 5/7 ring and a single period (rings as seen along the line)", "defect": "Ni in place of In", "series": ["Substitutes for In, and its vacancy, at the perfect 60° dislocation (P core) in InP, by defect", "Ni in place of In at the dislocations of InP, by dislocation"], "definition": "The defect's energy in the perfect crystal less that at its best place found at the core, each over the same cell without it, so that a positive value means attraction. The defect is defined by the atoms added and removed, and may take any shape. The main value has the Fermi level 63% of the way up each method's own gap, which is about as near to the middle as the clean cores stay neutral in HSE06, and on each side the charge that HSE06 makes stable there, among those found. The cores' own bands keep their filling.", "cell": "A periodic cell of 576 atoms, 16.7 Å long along the line, has two straight dislocations of opposite sign. Each lies 20 Å from the nearest other, and the cell was strained to cancel its mean stress, except along the line. They were begun undissociated, and the cell is too small for widely split partials. The two cores are chemically unlike, and can carry opposite charges, which shifts each one's electrostatic potential. One dislocation takes the defect.", "method": "Plane-wave PAW DFT in our DFT code, at 0 K, with no vibrations or spin–orbit coupling. Every run has a cutoff of 330 eV (the middle of its fade, and below the program's default for many elements) and Gaussian smearing of 0.01 eV. r²SCAN relaxed the structures, at its own lattice. The values in HSE06 and a dielectric-dependent r²SCAN hybrid (10.3% exact exchange, which is 1/ε∞ in r²SCAN) are single points on those. Each supercell's energy follows our DFT code's search for lower electronic states, magnetic ones included. The reference is a perfect supercell of 576 atoms with the same length along the line. Forces are under 0.02 eV/Å, at the k-point (¼, ¼, ¼). Charged cells have Kumagai and Oba's correction, with r²SCAN's static permittivity (a mean of 12.7), and the two cells are aligned by the potential at the atoms farthest from the cores. A charge counts only where our own test finds its carriers bound to the defect, and not spread through the cell or along a core. A carrier that only a hybrid's own relaxation would trap is missed.", "search": "At the core the learned potential PET-OMat made 57 relaxations, from unlike sites and from random leaps. At each charge of the main search another learned potential relaxed 37 starts. DFT relaxed 23 structures: the lowest of those and some sites picked for their strain or bonding, and at other charges its own lowest, and some for their likeness to the crystal's best. The perfect crystal was searched likewise, with 4 in DFT. At the charge −1 HSE06 prefers a state at the core whose place or spin is like the crystal's, and which lies 0.02 eV above r²SCAN's best in r²SCAN, so every method takes that one.", "known_errors": "This kind of calculation missed its small check against measurements. In Si, r²SCAN binds neutral O 44% and neutral B 90% more strongly than measured, and neutral Au 53% more weakly, though measurements average over sites. A weaker check of sites, mostly against images of nitride alloys, passed with 9 of 10: in eight cases in GaN, AlN and diamond (four from one experiment) r²SCAN puts the solute on the observed side of the core, as its size alone would, and in GaN it picks the dislocation that gathers more Al, but not the one that gathers more Mg. Binding energies in other hosts, and the charge levels, are unchecked. In 15 repeats, a cell with 1.8 times the atoms changed r²SCAN's binding by 0.025 eV (3%) on average, and by up to 0.08 eV (20%) for a charged dopant in GaAs. In 5, a longer line changed it by 0.016 eV (1%) on average. In 29 random cases, two searches from different seeds, one twice as wide and neither with exchanges of atoms, gave main values within 0.05 eV in 25. For a vacancy and an interstitial in SiC they differed by 0.6 and 0.7 eV (19 and 66%). In 6 cases the energy at some charge differed by over 0.1 eV, so the other charges and the levels are less sure. On 67 bindings in 14 semiconductors, r²SCAN in VASP differed by 0.024 eV (2%) on average, and at most by 0.18 eV (43%), for Cu in InP. That leaves out five in which VASP ended in another spin state, and those in which it gave no value. In 58 tests of r²SCAN, PBEsol and RPBE on small cells, these settings gave forces within 0.5% of those at 600 eV with the default cores.", "doubts": ["A charged defect's binding here includes the electrostatic potential of a charged line, which depends on the distance to the other core, and in a real crystal on its screening."], "charge": {"at_the_core": 1, "in_the_perfect_crystal": -1}, "binding_energy_eV": {"r²SCAN": 0.8, "HSE06": 0.94, "dielectric-dependent r²SCAN hybrid": 0.7}, "agreement": "All find attraction. They span 0.24 eV, or 30% of their mean size.", "by_charge": {"+2": {"r²SCAN at the core": "4 P at 2.21–2.31 Å, 1.0 μB, but not stable while the clean core is neutral, so the core itself may hold these carriers", "r²SCAN in the perfect crystal": "not calculated"}, "+1": {"r²SCAN at the core": "4 P at 2.28–2.36 Å, 2.0 μB", "r²SCAN in the perfect crystal": "leaves holes in a band"}, "0": {"r²SCAN at the core": "4 P at 2.13–2.25 Å, 1.0 μB", "r²SCAN in the perfect crystal": "4 P at 2.29–2.30 Å, 3.0 μB", "binding_eV": {"r²SCAN": 0.86, "HSE06": 0.87}}, "−1": {"r²SCAN at the core": "4 P at 2.26–2.34 Å, 2.0 μB", "r²SCAN in the perfect crystal": "4 P at 2.32 Å, 2.0 μB", "binding_eV": {"r²SCAN": 0.36, "HSE06": 0.33}}, "−2": {"r²SCAN at the core": "4 P at 2.20–2.29 Å, 1.0 μB, but not stable while the clean core is neutral, so the core itself may hold these carriers", "r²SCAN in the perfect crystal": "4 P at 2.26–2.29 Å, 1.0 μB, and metastable, as freeing carriers to a band gains 0.19 eV"}}, "charge_levels": {"about": "Transitions between the charges that count, in eV above the perfect crystal's valence edge, so with no shallow, hydrogen-like ones. HSE06 has only the charges that r²SCAN makes stable, or nearly so, in or near its gap, at the core or in the crystal. The core's are given only within the window in which the clean core stays neutral, as judged by the clean array's bands and by opening or forming a bond to trap two carriers, with like trials of one.", "r²SCAN": {"crystal's_gap": 1.03, "in_the_perfect_crystal": {"0/−1": 0.4}, "window": [0.53, 0.89], "at_the_core": {"+1/0": 0.84}, "binding_eV_with_the_Fermi_level_at_the_window's_ends": [1.04, 0.37]}, "HSE06": {"crystal's_gap": 1.36, "in_the_perfect_crystal": {"0/−1": 0.23}, "window": [0.81, 1.2], "at_the_core": {"+1/−1": 1.16}, "binding_eV_with_the_Fermi_level_at_the_window's_ends": [1.03, 0.33]}}, "by_place": {"about": "r²SCAN's binding at each unlike place that it relaxed, with the charge 0 there and in the perfect crystal.", "columns": ["x from the core's middle (Å)", "y", "the clean site's volume (% over the crystal's)", "nearest atoms", "binding (eV)"], "rows": [[1.6, -2.5, -6.5, "4 P at 2.13–2.25 Å, with 1 μB, for 3 in the crystal", 0.86], [-2.0, 1.0, -2.5, "4 P at 2.21–2.32 Å, with 1 μB, for 3 in the crystal", 0.79], [-1.4, 0.8, -2.5, "5 P at 2.24–2.63 Å, with 1 μB, for 3 in the crystal", 0.76], [-1.7, -2.4, -4.9, "4 P at 2.20–2.27 Å, with 1 μB, for 3 in the crystal", 0.65], [3.0, 0.9, 0.7, "4 P at 2.20–2.46 Å, with 1 μB, for 3 in the crystal", 0.57], [-8.4, 11.4, 0.0, "4 P at 2.29–2.30 Å", 0.02, "between the dislocations"], [1.3, 4.3, 8.2, "4 P at 2.34–2.50 Å", -0.09]]}, "structures_in_r²SCAN": {"about": "Of the main states. Atoms are given in Å from the guest, with z along the line, and at the core y normal to {111}. The crystal's nearest neighbours are 2.56 Å apart. A Löwdin charge depends on its basis, and suits only a comparison of the two places.", "clean_core": {"period_ang": 4.18, "in_8.35_ang_of_line": {"rings_of_3_4_5_or_7_atoms": {"5": 2, "7": 6}, "atoms_without_their_four_usual_neighbours": {"P bonded to 2 In and 1 P": 2, "P bonded to 3 In and 1 P": 2}}, "shortest_and_longest_bonds_ang": {"In–P": [2.49, 2.72], "P–P": [2.21, 2.21]}, "least_and_greatest_bond_angle_deg": [83, 136]}, "at_the_core": {"ang_from_the_core's_middle": 2.4, "side": "away from the extra half-plane (stretched)", "clean_site's_Voronoi_volume_percent_over_the_crystal's": -2.5, "clean_site's_neighbours": {"P": 4}, "electron's_potential_energy_at_the_clean_site_over_the_far_atoms'_eV": 0.03, "nearest_atoms": "4 P at 2.28–2.36 Å", "ang_off_its_site": 0.22, "host_atoms_that_moved_over_0.3_bonds": 1, "Lowdin_charge_e": 0.78, "moment_added_to_the_cell_muB": 2.0, "guest's_Hirshfeld_moment_muB": 1.18, "charge_correction_eV": 0.06, "atoms": ["Ni 0.00 0.00 0.00", "P 1.63 -1.21 1.04", "P 0.84 -1.13 -1.81", "P -2.17 -0.87 -0.03", "P 0.82 2.21 0.11", "P 2.83 -1.30 -0.85", "In -0.36 3.31 -1.91", "In -3.27 0.02 2.07", "In 0.48 -3.58 1.53", "In -0.35 3.31 2.13", "In -3.43 0.04 -2.05", "In 0.15 -0.03 -4.07", "P 2.80 -1.01 2.89", "In 0.70 -0.02 4.28", "In 0.33 -3.60 -2.42", "P -2.89 2.57 -2.02", "P -2.87 2.57 2.15", "In -3.03 -3.30 -0.23", "In 3.30 3.18 0.27"]}, "in_the_perfect_crystal": {"nearest_atoms": "4 P at 2.32 Å", "ang_off_its_site": 0.1, "host_atoms_that_moved_over_0.3_bonds": 0, "Lowdin_charge_e": 0.86, "moment_added_to_the_cell_muB": 2.0, "guest's_Hirshfeld_moment_muB": 1.29, "charge_correction_eV": 0.05, "atoms": ["Ni 0.00 0.00 0.00", "P 1.09 -0.78 1.89", "P -0.07 2.31 -0.12", "P 1.00 -0.71 -1.97", "P -2.20 -0.71 -0.12", "In 3.51 0.00 2.01", "In -1.21 3.35 1.92", "In 2.27 3.35 -0.08", "In -0.01 0.00 4.05", "In 1.16 -3.32 2.02", "In -3.57 0.01 1.92", "In 3.45 0.01 -2.13", "In 1.13 -3.27 -2.12", "In -2.41 -3.27 -0.08", "In -3.60 0.02 -2.12", "In -1.22 3.38 -2.13", "In -0.03 0.02 -4.18"]}}, "run_times": ["r²SCAN relaxation of the host alone in the dipole's cell, with a search for lower electronic states, in our DFT code (576 atoms): 53 s on one H200.", "a search of a defect's sites and shapes, with the learned potential PET-OMat, 2 runs (576 atoms): 121 to 181 s each on 16 vCPUs (AMD EPYC, Intel Xeon).", "r²SCAN relaxation of the defect in the dipole's cell, with a search for lower electronic states, in our DFT code, 23 runs (576 atoms): 105 to 204 s each on one H100.", "relaxations with a learned potential, and not DFT, 9 runs (576 atoms): 3 to 10 s each on one shared H100.", "r²SCAN relaxation of the host after the guest has left, in the dipole's cell, with a search for lower electronic states, in our DFT code, 4 runs (576 atoms): 60 to 80 s each on one H100.", "HSE06 single point of the defect in the dipole's cell, with a search for lower electronic states, in our DFT code, 7 runs (576 atoms): 249 to 607 s each on one H100.", "HSE06 single point of the host alone in the dipole's cell, with a search for lower electronic states, in our DFT code (576 atoms): 116 s on one H100.", "r²SCAN relaxation of carriers that the clean core traps, in the dipole's cell, with a search for lower electronic states, in our DFT code (576 atoms): 379 s on one H200.", "HSE06 single point of carriers that the clean core traps, in the dipole's cell, with a search for lower electronic states, in our DFT code (576 atoms): 240 s on one H200.", "r²SCAN relaxation of carriers that the clean core traps, in the dipole's cell, with a search for lower electronic states, in our DFT code, 7 runs (576 atoms): 55 to 415 s each on one H100.", "HSE06 single point of carriers that the clean core traps, in the dipole's cell, with a search for lower electronic states, in our DFT code, 2 runs (576 atoms): 127 to 142 s each on one H100.", "dielectric-dependent r²SCAN hybrid single point of the defect in the dipole's cell, with a search for lower electronic states, in our DFT code (576 atoms): 341 s on one H100.", "dielectric-dependent r²SCAN hybrid single point of the host alone in the dipole's cell, with a search for lower electronic states, in our DFT code (576 atoms): 153 s on one H100.", "r²SCAN relaxation of the host alone in the perfect supercell, with a search for lower electronic states, in our DFT code (576 atoms): 46 s on one H100.", "r²SCAN relaxation of the defect in the perfect supercell, with a search for lower electronic states, in our DFT code, 4 runs (576 atoms): 111 to 157 s each on one H100.", "HSE06 single point of the defect in the perfect supercell, with a search for lower electronic states, in our DFT code, 3 runs (576 atoms): 194 to 561 s each on one H100.", "HSE06 single point of the host alone in the perfect supercell, with a search for lower electronic states, in our DFT code (576 atoms): 111 s on one H200.", "dielectric-dependent r²SCAN hybrid single point of the defect in the perfect supercell, with a search for lower electronic states, in our DFT code (576 atoms): 367 s on one H100.", "dielectric-dependent r²SCAN hybrid single point of the host alone in the perfect supercell, with a search for lower electronic states, in our DFT code (576 atoms): 148 s on one H200."]}